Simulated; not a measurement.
{"formula": "Pb2AuBr6", "space_group": "P2_1/c", "property": "electric field gradients and quadrupole couplings", "method": {"name": "r²SCAN+rVV10", "program": "dft", "known_error": "These runs use the DFT code's usual PAW data, as the ground state did."}, "notes": ["The gradients are for atoms at rest. Vzz is the tensor's principal value of largest size. A coupling is the size of eQVzz/h, for the isotope's tabulated quadrupole moment Q (Stone, IAEA, INDC(NDS)-0833, 2021). A site's number counts its element's sites in the structure's order.", "Spin–orbit coupling is left out, which can move the gradients at and beside Pb and Au. In our tests it moved some heavy elements' by next to nothing, and Bi's in Bi₂Se₃ by over half.", "We haven't compared a gradient at Pb with measurement, so the known error doesn't cover it.", "The gradients are those of the magnetic state, whose order, uneven filling of the orbitals or slight distortion can give a site a gradient or an asymmetry that the structure's symmetry forbids. Where it makes a site's atoms differ, the largest is given. An NQR line leaves out the hyperfine field of that order, which would split it.", "The remaining notes are on the crystal's structure and ground state.", "Without a U, the gap in r²SCAN+rVV10 of a compound with moments on an open d shell can be several times too narrow.", "r²SCAN+rVV10 can choose the wrong magnetic order, or give one to a crystal that really has none."], "caution": "The crystal's structure or ground state is in some doubt; see the notes after the results.", "structure": {"cell": {"a": 6.572, "b": 8.526, "c": 11.635, "beta": 124.27}, "sites": [["Pb", "4e", 0.2654, 0.1054, 0.7225], ["Au", "2a", 0, 0, 0], ["Br", "4e", 0.1257, 0.0365, 0.2501], ["Br", "4e", 0.2255, 0.6582, 0.0521], ["Br", "4e", 0.3884, 0.1599, 0.0575]], "relaxed_in": "r²SCAN+rVV10", "starting_structure": "a calculated one from the Alexandria database"}, "values": {"sites": {"Pb": {"Vzz_1e21_V_per_m2": -10.4, "asymmetry": 0.27}, "Au": {"Vzz_1e21_V_per_m2": -4.44, "asymmetry": 0.64, "Vzz_axis": "towards a neighbouring Br", "isotope": "197Au", "quadrupole_coupling_size_MHz": 58.8, "highest_NQR_line_MHz": 31.3}, "Br1": {"Vzz_1e21_V_per_m2": 27.7, "asymmetry": 0.58, "isotope": "79Br", "quadrupole_coupling_size_MHz": 207, "highest_NQR_line_MHz": 109}, "Br2": {"Vzz_1e21_V_per_m2": -17.3, "asymmetry": 0.44, "isotope": "79Br", "quadrupole_coupling_size_MHz": 129, "highest_NQR_line_MHz": 66.7}, "Br3": {"Vzz_1e21_V_per_m2": 24.5, "asymmetry": 0.19, "isotope": "79Br", "quadrupole_coupling_size_MHz": 183, "highest_NQR_line_MHz": 91.8}}}, "ground_state": {"method": "r²SCAN+rVV10", "program": "dft", "energy_above_hull_meV_per_atom": 29, "magnetic_order": "antiferromagnetic", "kind_of_order_is_decided_in_this_method": false}, "notes_on_the_results": {"notes": ["By Löwdin's projections in the DFT code, Au's d orbitals hold 9.56 electrons, and dxy + dx²−y² − (dxz + dyz)/2 − dz² is +0.18, with z along the axis of Vzz. These counts move charge from anions to cations, so they compare only between sites with like neighbours, and to about 0.03 electron. A positive imbalance makes Vzz more positive, but uneven p orbitals, which aren't counted, often outweigh it.", "The gradient at Au is less sure than the known error says. Those of linear gold(I) were 11 to 38% too small, and those of square-planar gold(III) up to 1.9 mm/s off, most of all where the measured one is near zero.", "The remaining notes are on the crystal's structure and ground state.", "The crystal's relaxation moved far from the starting structure.", "The magnetic order is undecided, since the lowest states are too close to rank with confidence.", "The gap depends on the order: in r²SCAN+rVV10 and on the same k-points, another state, with a net moment of 1.0 μB per formula unit, has a gap that is 0.06 eV narrower.", "The ground state's band edges weren't searched for again with spin–orbit coupling, so its gap with that may be too wide."]}, "run_times": {"this_property": ["r²SCAN+rVV10 single point with electric field gradients (36 atoms, 40 k-points, spin-polarised): 65 s on 16 vCPUs (Intel Xeon).", "r²SCAN+rVV10 single point (36 atoms, 40 k-points, spin-polarised): 61 s on 16 vCPUs (AMD EPYC).", "Together these used 34 vCPU-minutes."]}}